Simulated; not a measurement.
{"formula": "Mg3Pt2Ag", "space_group": "Cmmm", "property": "relaxed structure and formation energy", "method": {"name": "r²SCAN", "program": "our DFT code", "known_error": "On alloys and other crystals with few anions or none in our tests, it missed measured formation enthalpies by 0.05 eV per atom and volumes by 1.5% on average. Its competing phases and elements may have used any of our builds. Put on one zero, their energies agreed within 0.13 meV per atom in nine of ten, but about one magnetic run in fifty ended in another state."}, "notes": ["A learned potential took the relaxation's first steps, and DFT finished it. No distortion of lower symmetry was looked for, except any that an order of spins or orbitals brings, so the crystal may be unstable against one.", "The values with spin–orbit coupling rest on a further run, with no atom moved. All the others leave it out. In our tests on six compounds, our DFT code and VASP differed by 0.01 eV per atom on average in the coupling's effect on the formation energy.", "The hull is built from a list of measured and predicted phases of these elements, in the same method. Most of those were relaxed by a learned potential and then loosely by DFT, which in a few left the potential's cell as it was.", "In our tests the cohesive energies of 22 transition metals missed by 0.4 eV per atom on average, and a compound carries its elements' errors in proportion.", "The states at the Fermi level are averaged over about 0.1 eV.", "A label such as Mg1 counts that element's sites, in the structure's order.", "The formation energy is relative to hcp Mg, fcc Pt and fcc Ag.", "Our list of phases has no other structure of this formula, so none was compared."], "caution": "Some of these results are doubtful; see the notes after them.", "values": {"formation_energy_eV_per_atom": -0.678, "energy_above_hull_meV_per_atom": 14, "cohesive_energy_eV_per_atom": 3.91, "band_gap_eV": 0.0, "states_at_fermi_level_per_eV_per_atom": 0.27, "unenhanced_sommerfeld_coefficient_mJ_per_K2_per_mol_of_atoms": 0.64, "density_g_per_cm3": 9.71, "volume_Å3_per_atom": 16.27, "magnetic_order": "none", "formation_energy_with_spin_orbit_eV_per_atom": -0.65, "band_gap_with_spin_orbit_eV": 0.0, "states_at_fermi_level_with_spin_orbit_per_eV_per_atom": 0.28, "dimensions_of_bonding": 3, "is_polar": false, "nearest_neighbours_Å": {"Mg–Pt": 2.68, "Mg–Ag": 2.76}, "neighbours": {"Mg1": "4 Pt at 2.68 Å, 4 Ag at 2.76 Å and 2 Mg at 3.00 Å", "Mg2": "6 Pt (2 at 2.75 and 4 at 2.77 Å), 2 Ag at 2.91 Å and 4 Mg (2 at 3.00 and 2 at 3.08 Å)", "Pt": "8 Mg (2 at 2.68, 2 at 2.75 and 4 at 2.77 Å), 2 Pt at 3.00 Å and 2 Ag at 3.21 Å", "Ag": "8 Mg (4 at 2.76 and 4 at 2.91 Å), 2 Ag at 3.00 Å and 4 Pt at 3.21 Å"}, "lowest_mixture_of_other_formulas": [{"formula": "Mg2PtAg", "space_group": "Fm-3m", "share_of_atoms": 0.667, "formation_energy_eV_per_atom": -0.583, "structure_is_from": "the Materials Project"}, {"formula": "MgPt", "space_group": "P4/mmm", "share_of_atoms": 0.333, "formation_energy_eV_per_atom": -0.912, "structure_is_by_analogy": true}], "energy_above_that_mixture_meV_per_atom": 14}, "structure": {"cell": {"a": 4.634, "b": 14.046, "c": 3}, "sites": [["Mg", "2a", 0, 0, 0], ["Mg", "4i", 0, 0.3224, 0], ["Pt", "4j", 0, 0.1584, 0.5], ["Ag", "2c", 0.5, 0, 0.5]], "relaxed_in": "r²SCAN", "before_relaxation": {"source": "a calculated one from the Alexandria database", "space_group": "Cmmm", "cell": {"a": 4.659, "b": 14.144, "c": 3.041}, "sites": [["Mg", "2a", 0, 0, 0], ["Mg", "4i", 0, 0.323, 0], ["Pt", "4j", 0, 0.1594, 0.5], ["Ag", "2c", 0.5, 0, 0.5]]}}, "notes_on_the_results": {"notes": ["In a separate calculation of its elastic constants at 0 K, a strain lowered the structure's energy, so it came out mechanically unstable. These values are for it undistorted.", "No lower state came from starting with parallel spins."]}, "run_times": {"relaxation_and_ground_state": ["The learned potential PET-MAD, first guess at the structure, which DFT may not use (6 atoms): 12 s on 4 vCPUs (AMD EPYC).", "Our DFT code, r²SCAN single point, 5 runs (6 atoms): from 7 s (96 k-points, spin-polarised) to 15 s (972 k-points) on 4 vCPUs (AMD EPYC), summing to 53 s.", "Our DFT code, r²SCAN relaxation (6 atoms, 384 k-points, 6 steps): 15 s on 4 vCPUs (AMD EPYC).", "Our DFT code, r²SCAN relaxation (6 atoms, 972 k-points, 5 steps): 10 s on 16 vCPUs (AMD EPYC).", "Our DFT code, r²SCAN single point with band energies (6 atoms, 432 k-points, bands at 359 k-points): 8 s on 16 vCPUs (AMD EPYC).", "Our DFT code, r²SCAN single point with density of states (6 atoms, 256 k-points, 2,048-point k-mesh for the density of states): 19 s on 4 vCPUs (AMD EPYC).", "Our DFT code, r²SCAN+SOC single point with density of states (6 atoms, 256 k-points, 2,048-point k-mesh for the density of states): 20 s on 16 vCPUs (AMD EPYC).", "Together these used 17 vCPU-minutes."]}}